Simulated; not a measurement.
{"formula": "Gd5Po2O10Cl3", "space_group": "C2/m", "property": "orbital make-up of the electronic states", "method": {"name": "r²SCAN, with Löwdin's projections of the states", "program": "our DFT code", "known_error": "In our tests on 61 crystals, our DFT code and VASP agreed within 0.05 eV on a centre and 1 point on a share nine times in ten, but another choice of orbitals often changes a share by 10 to 60% of itself, and typically moves a centre by 0.1 eV, or by 0.3 for an early metal's d and 0.7 for a metal's p."}, "notes": ["Our DFT code projects the states on free atoms' orbitals, made orthogonal by Löwdin's method, and our own script averages over energy, so counts and shares are approximate.", "A shell's centre is the mean energy of the middle 80% of its filled states, over all its element's atoms, and its marks are the means around their 10% and 90% points. Its count includes its share of the bonds, so a formally empty shell has one too.", "What a shell has below the lowest energy that is counted, as in the 2s bands of N, O and F, is left out, so its count can be short.", "r²SCAN puts Gd's filled 4f states about 3 eV too high, and its empty ones too low.", "Energies are from the valence-band top, and states are counted down to −12 eV. A shell may have gaps between its marks, so its centre is a mean and needn't be a level. Weight in a distant band can pull a mark far out, and the centre too.", "The shares of the highest filled and the lowest empty state are means over any states that are degenerate with them. Those within 0.3 eV can differ, since a flatter band nearby can outweigh that state.", "The rest of the states lies in shells that aren't named, such as most elements' outer s, or in no orbital, as between the atoms. Most metals' empty p shells aren't projected on, so their neighbours' counts and shares take in part of that weight.", "The d shell of Gd is wide enough to take in part of the neighbours' states, so its weight in the filled states can be too high.", "These states are calculated without spin–orbit coupling, which would split Gd 4f and Po 6p.", "The remaining notes are on the crystal's structure and ground state.", "Nearly all the compounds of Po from which the hull is built are copies of like elements' compounds, so a missing competing phase is likelier than usual.", "Without spin–orbit coupling, the gap in r²SCAN of a compound of Pb, Bi or Po can be far wider than the real one, as it is in PbTe and Bi₂Te₃.", "With spin–orbit coupling a gap in r²SCAN is usually too narrow, so it needn't be nearer the real one than the gap without.", "r²SCAN can choose the wrong magnetic order, or give one to a crystal that really has none."], "caution": "The crystal's structure or ground state is in some doubt; see the notes after the results.", "values": {"filled_shells": {"Gd 5d": {"electrons_per_atom": 1.2, "centre_eV": -2.3, "lower_mark_eV": -4.0, "upper_mark_eV": -0.9}, "Gd 4f": {"electrons_per_atom": 7.1, "centre_eV": -2.29, "lower_mark_eV": -2.6, "upper_mark_eV": -1.6}, "Po 6p": {"electrons_per_atom": 1.8, "centre_eV": -4.09, "lower_mark_eV": -5.1, "upper_mark_eV": -1.8}, "O 2p": {"electrons_per_atom": 4.9, "centre_eV": -1.89, "lower_mark_eV": -4.1, "upper_mark_eV": -0.5}, "Cl 3p": {"electrons_per_atom": 5.6, "centre_eV": -1.86, "lower_mark_eV": -3.3, "upper_mark_eV": -0.8}}, "shares_within_0.3_eV_of_the_valence_band_top_percent": {"O 2p": 82, "Gd 4f": 8, "Cl 3p": 4, "Gd 5d": 3, "the rest": 3}, "shares_within_0.3_eV_of_the_conduction_band_bottom_percent": {"Po 6p": 56, "O 2p": 19, "Gd 5d": 7, "Gd 4f": 3, "Cl 3p": 2, "the rest": 13}, "shares_of_the_highest_filled_state_percent": {"O 2p": 80, "Gd 4f": 11, "Gd 5d": 4, "Cl 3p": 2, "the rest": 2}, "shares_of_the_lowest_empty_state_percent": {"Po 6p": 58, "O 2p": 18, "Gd 5d": 9, "Gd 4f": 1, "Cl 3p": 1, "the rest": 13}}, "structure": {"cell": {"a": 12.359, "b": 5.623, "c": 10.157, "beta": 91.29}, "sites": [["Gd", "2a", 0, 0, 0], ["Gd", "4i", 0.2898, 0, 0.8992], ["Gd", "4i", 0.4074, 0, 0.2215], ["Po", "4i", 0.093, 0, 0.3378], ["O", "4i", 0.2449, 0, 0.2968], ["O", "8j", 0.0606, 0.2485, 0.199], ["O", "8j", 0.1444, 0.2529, 0.9424], ["Cl", "2d", 0, 0.5, 0.5], ["Cl", "4i", 0.1549, 0, 0.6535]], "relaxed_in": "r²SCAN", "starting_structure": "a guess, made by putting other elements into another crystal's structure, with its cell estimated from like compounds, by learned potentials and a fit to DFT's volumes"}, "ground_state": {"method": "r²SCAN", "program": "our DFT code", "energy_above_hull_meV_per_atom": 0, "magnetic_order": "antiferromagnetic", "kind_of_order_is_decided_in_this_method": false}, "notes_on_the_results": {"notes": ["The remaining notes are on the crystal's structure and ground state.", "One compound that might be among its lowest competing phases, Po₆Cl₇ (structure by analogy, space group Pnnm, with 104 atoms in its primitive cell), went uncalculated, so the energy above the hull may be too low.", "The magnetic order is undecided, since the lowest states are too close to rank with confidence.", "The ground state's band edges weren't searched for again with spin–orbit coupling, so its gap with that may be too wide."]}, "run_times": {"this_property": ["Our DFT code, r²SCAN single point with density of states (40 atoms, 5×5×5 k-mesh, 11×11×11 k-mesh for the density of states, spin-polarised): 16 min on 16 vCPUs (Intel Xeon)."]}}